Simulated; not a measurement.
{"formula": "La2Pd3AuZn4", "space_group": "P-4m2", "property": "electric field gradients and quadrupole couplings", "method": {"name": "r²SCAN", "program": "our DFT code", "known_error": "These runs use's own PAW data, which differ from the ground state's."}, "notes": ["The gradients are for atoms at rest. Vzz is the tensor's principal value of largest size. A coupling is the size of eQVzz/h, for the isotope's tabulated quadrupole moment Q (Stone, IAEA, INDC(NDS)-0833, 2021). A site's number counts its element's sites in the structure's order.", "Spin–orbit coupling is left out, which can move the gradients at and beside Au. In our tests it moved some heavy elements' by next to nothing, and Bi's in Bi₂Se₃ by over half."], "caution": "Some of these results are doubtful; see the notes after them.", "structure": {"cell": {"a": 4.362, "c": 10.347}, "sites": [["La", "2g", 0, 0.5, 0.247], ["Pd", "1a", 0, 0, 0], ["Pd", "2g", 0, 0.5, 0.6272], ["Au", "1b", 0.5, 0.5, 0], ["Zn", "1c", 0.5, 0.5, 0.5], ["Zn", "1d", 0, 0, 0.5], ["Zn", "2g", 0, 0.5, 0.8692]], "relaxed_in": "r²SCAN", "starting_structure": "a calculated one from the Alexandria database"}, "values": {"sites": {"La": {"Vzz_1e21_V_per_m2": -1.2, "asymmetry": 0.88, "isotope": "139La", "quadrupole_coupling_size_MHz": 5.96, "highest_NQR_line_MHz": 1.17}, "Pd1": {"Vzz_1e21_V_per_m2": 6.07, "asymmetry": 0.0, "isotope": "105Pd", "quadrupole_coupling_size_MHz": 96.9, "highest_NQR_line_MHz": 29.1}, "Pd2": {"Vzz_1e21_V_per_m2": -5.21, "asymmetry": 0.05, "isotope": "105Pd", "quadrupole_coupling_size_MHz": 83.1, "highest_NQR_line_MHz": 24.9}, "Au": {"Vzz_1e21_V_per_m2": 7.04, "asymmetry": 0.0, "Vzz_axis": "along c", "isotope": "197Au", "quadrupole_coupling_size_MHz": 93.1, "highest_NQR_line_MHz": 46.6}, "Zn1": {"Vzz_1e21_V_per_m2": 1.2, "asymmetry": 0.0, "isotope": "67Zn", "quadrupole_coupling_size_MHz": 3.54, "highest_NQR_line_MHz": 1.06}, "Zn2": {"Vzz_1e21_V_per_m2": 0.72, "asymmetry": 0.0, "isotope": "67Zn", "quadrupole_coupling_size_MHz": 2.14, "highest_NQR_line_MHz": 0.641}, "Zn3": {"Vzz_1e21_V_per_m2": -3.22, "asymmetry": 0.34, "isotope": "67Zn", "quadrupole_coupling_size_MHz": 9.51, "highest_NQR_line_MHz": 2.79}}}, "ground_state": {"method": "r²SCAN", "program": "our DFT code", "energy_above_hull_meV_per_atom": 44, "magnetic_order": "none"}, "notes_on_the_results": {"notes": ["By Löwdin's projections in our DFT code, Au's d orbitals hold 9.70 electrons, and dxy + dx²−y² − (dxz + dyz)/2 − dz² is +0.01, with z along the axis of Vzz. These counts move charge from anions to cations, so they compare only between sites with like neighbours, and to about 0.03 electron. A positive imbalance makes Vzz more positive, but uneven p orbitals, which aren't counted, often outweigh it.", "The gradient at Pd1 and Pd2 is what is left of large parts that cancel. In our repeats of gradients over 0.3 × 10²¹ V/m² that passed our other checks, our DFT code's and VASP's sizes differed by over a quarter at 3 of 36 sites of Pd.", "The gradient at Au is less sure than the known error says. Those of linear gold(I) were 11 to 38% too small, and those of square-planar gold(III) up to 1.9 mm/s off, most of all where the measured one is near zero.", "At La, Pd1, Pd2, Zn1, Zn2 and Zn3, a coarser mesh of k-points may change the gradient by up to a quarter, or by 0.04 × 10²¹ V/m² where it is small.", "Where the asymmetry is near 1, Vzz's sign and axis say little."]}, "run_times": {"this_property": ["Our DFT code, r²SCAN single point with electric field gradients (10 atoms, 1,960 k-points): 1.7 min on 4 vCPUs (Intel Xeon).", "Our DFT code, r²SCAN single point with electric field gradients on a coarser k-mesh as a check (10 atoms, 968 k-points): 72 s on 4 vCPUs (Intel Xeon).", "Our DFT code, r²SCAN single point (10 atoms, 432 k-points): 38 s on 4 vCPUs (AMD EPYC).", "Together these used 14 vCPU-minutes."]}}